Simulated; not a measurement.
{"material": "amorphous Ge₅₄Ti₄₀Hf₆ oxide", "family": "optical oxide films and glasses", "design": {"base": "Ge", "second": "Ti", "second_percent": 40, "third": "Hf", "third_percent": 6, "fourth": null, "fourth_percent": 0}, "nominal_atomic_percent": {"Ge": 18.0, "Hf": 2.0, "O": 66.67, "Ti": 13.33}, "method": "The learned potential PET-MAD-S 1.6 cooled 6 melts of about 100 atoms (starting temperature 3200 to 3500 K) at 71 to 77 K/ps, with its pressure corrected to DFT's, to 45% of their starting temperature, and then to 300 K in a few ps. r²SCAN+rVV10 then relaxed each glass's atoms and volume at 0 K. Springs kept the hot anions from pairing. So fast a quench leaves more disorder than a real glass has, and the composition may really crystallise or unmix. VASP then calculated the cells in r²SCAN+rVV10 at one k-point, without spin. A cell counts as relaxed if no force is over 0.15 eV/Å. A learned potential proposes how the ions follow a strain or a field, and directions in which it slides are pinned. That can leave one cell's modulus a fifth too high. The moduli are Voigt's averages, an upper bound. Neighbours are counted within 1.32 times the cation's usual distance to its three nearest anions, and their means are over the cations. The mean bond length averages each kind of bond's median. The formation energy is from the elements' crystals and molecules, whose runs had their own cutoff and k-meshes, with no correction. The electrons' responses are plain r²SCAN's. The spectrum is of independent electrons on a finer mesh, with the empty bands raised by HSE06's shift. Tauc's line is fitted where α is 30,000 to 200,000 per cm, and no gap is given where it ends well below the cells' lowest transitions. The index is at 633 nm, from ε∞ in a finite field, with that spectrum's dispersion.", "check_against_measurements": {"summary": "Against measurements on dense films and bulk glasses of oxides and oxynitrides, this method's mean error, and its root-mean-square error in a change, were: density 1% low and 5% (45 cases); Young's modulus 18% low and 21% (29 cases); index 1% high and 3% (34 cases); dielectric constant κ 3% low and 37% (76 cases); Tauc gap 13% low and 23% (31 cases, and 1 with no value). Over amorphous materials of all sorts, they were 1% high and 2% for 50 bond lengths, and 1% high and 13% for 53 coordination numbers. No formation energy or thermal conductivity was compared.", "properties": {"density": {"bar": "met", "least_change_taken_as_resolved": "12%"}, "Young's modulus": {"bar": "missed, with an error in a change of 21% (23% among films), against a bar of 11% and 64% for predicting no change", "least_change_taken_as_resolved": "26%"}, "refractive index": {"bar": "missed, with an error in a change of 4.1% among films, against a bar of 3.5% and 19% for predicting no change", "least_change_taken_as_resolved": "7%"}, "dielectric constant κ": {"bar": "missed, with an error in a change of 37% (45% among films), against a bar of 15% and 90% for predicting no change", "least_change_taken_as_resolved": "57%"}, "Tauc gap": {"bar": "missed, with an error in a change of 23%, against a bar of 9% and 39% for predicting no change", "least_change_taken_as_resolved": "26%"}, "mean bond length": {"bar": "missed, with an error in a change of 2.7% among films, against a bar of 2% and 22% for predicting no change", "least_change_taken_as_resolved": "4%"}, "mean coordination number": {"bar": "missed, with an error in a change of 13% (15% among films), against a bar of 10% and 69% for predicting no change", "least_change_taken_as_resolved": "17%"}}}, "density_g_per_cm3": {"mean": 4.081, "standard_error": 0.088, "cells": 6}, "youngs_modulus_gpa": {"mean": 66.973, "standard_error": 6.447, "cells": 6}, "refractive_index": {"mean": 1.92, "standard_error": 0.027, "cells": 4}, "static_dielectric_constant": {"mean": 11.526, "standard_error": 1.171, "cells": 4}, "tauc_gap_ev": {"mean": 4.618, "standard_error": 0.108, "cells": 4}, "mean_coordination": {"mean": 4.63, "standard_error": 0.061, "cells": 6}, "mean_bond_length_angstrom": {"mean": 1.835, "standard_error": 0.009, "cells": 6}, "formation_energy_ev_per_atom": {"mean": -2.446, "standard_error": 0.008, "cells": 6}, "reuss_lower_bound_on_youngs_modulus_gpa": 59.879, "neighbours": {"Ge": {"O": {"number": 4.176, "median_distance_angstrom": 1.758}}, "Hf": {"O": {"number": 6.25, "median_distance_angstrom": 2.114}}, "O": {"Ge": {"number": 1.128, "median_distance_angstrom": 1.758}, "Hf": {"number": 0.188, "median_distance_angstrom": 2.114}, "Ti": {"number": 1.0, "median_distance_angstrom": 1.868}}, "Ti": {"O": {"number": 5.0, "median_distance_angstrom": 1.868}}}, "spectrum": {"note": "Near and below the gap it includes the defect states that so fast a quench leaves.", "photon_energy_ev": [3.6, 4.1, 4.6, 5.1, 5.6, 6.1, 6.6, 7.1, 7.6], "epsilon_2": [0.0, 0.0, 0.079, 0.555, 1.996, 2.982, 3.388, 3.447, 3.481]}, "notes_on_the_results": {"remarks": ["HSE06's highest filled and lowest empty levels at Γ, which may be a defect's, lie 4.29, 4.39, 4.81, 4.27 eV apart in the cells. It puts the six levels on each side of the gap 1.26 eV further apart, on average, than r²SCAN does.", "Tauc's line is fitted to the cells' mean r²SCAN spectrum of independent electrons, raised by that much, where α is 30,000 to 200,000 cm⁻¹. α first reaches 10,000 cm⁻¹ at 4.65 eV and 100,000 cm⁻¹ at 5.25 eV.", "The cells' own indices are 1.950, 1.858, 1.891, 1.978, and those cells' mean density is 4.123 g/cm³."]}, "run_times": ["melt and quench on the learned potential PET-MAD-S 1.6 (with VASP's single points, to correct its pressure), 6 runs (99 to 102 atoms): 8,041 to 10,287 s each on 4 vCPUs (AMD EPYC).", "r²SCAN+rVV10 relaxation in VASP, 6 runs (99 to 102 atoms): 763 to 4,233 s each on 16 vCPUs (AMD EPYC).", "r²SCAN response to a field in VASP, 4 runs (99 to 102 atoms): 1,202 to 3,939 s each on 16 vCPUs (AMD EPYC, Intel Xeon).", "r²SCAN response to a field in VASP (again, by damped steps, as the Born charges had missed their sum rule), 2 runs (99 to 102 atoms): 2,443 to 3,836 s each on 16 vCPUs (AMD EPYC, Intel Xeon).", "r²SCAN+rVV10 force constants in VASP, 4 runs (99 to 102 atoms): 997 to 1,540 s each on 16 vCPUs (AMD EPYC, Intel Xeon).", "r²SCAN+rVV10 elastic constants in VASP, 6 runs (99 to 102 atoms): 2,394 to 4,674 s each on 16 vCPUs (AMD EPYC, Intel Xeon).", "HSE06 levels in VASP, 4 runs (99 to 102 atoms): 327 to 402 s each on 16 vCPUs (AMD EPYC, Intel Xeon).", "r²SCAN optical spectrum in VASP, 4 runs (99 to 102 atoms): 929 to 1,216 s each on 16 vCPUs (AMD EPYC)."]}